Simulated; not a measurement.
{"formula": "Ag2SeO4", "space_group": "Fddd", "property": "band gap", "method": {"name": "HSE06, without phonons or spin–orbit coupling, but for the values that name the coupling", "program": "dft", "known_error": "In our tests on 80 compounds of Cu or Ag, HSE06 missed the measured gap by 0.35 eV on average, and was usually too narrow."}, "notes": ["HSE06's band edges were sought on its k-mesh, at points where the ground state's bands lie at or near their edges, and where its own levels pointed to a narrower gap. So a place that symmetry doesn't fix is usually taken from those bands, and is only rough.", "Coordinates of k are in the reciprocal axes of the conventional cell."], "structure": {"origin_choice": 2, "cell": {"a": 5.818, "b": 11.062, "c": 12.825}, "sites": [["Ag", "16f", 0.125, 0.427, 0.125], ["Se", "8a", 0.125, 0.125, 0.125], ["O", "32h", 0.0347, 0.2856, 0.4492]], "relaxed_in": "r²SCAN", "starting_structure": "a calculated one from the Materials Project"}, "values": {"band_gap_eV": 2.19, "gap_type": "indirect", "valence_top_at": "near k = (0, 0, 0.8)", "conduction_bottom_at": "Γ", "least_direct_gap_eV": 2.41, "least_direct_gap_at": "Γ", "band_gap_with_spin_orbit_eV": 2.16}, "ground_state": {"method": "r²SCAN", "program": "dft", "energy_above_hull_meV_per_atom": 0, "band_gap_eV": 0.91, "magnetic_order": "none"}, "notes_on_the_results": {"notes": ["The gap with spin–orbit coupling is HSE06's, less the 0.03 eV that the coupling takes from the gap in r²SCAN on this structure.", "The remaining notes are on the crystal's structure and ground state.", "The crystal's relaxation began in space group P-1 with 14 atoms in the primitive cell, and ended within 0.03 Å of the higher symmetry of space group Fddd."]}, "run_times": {"this_property": ["HSE06 single point with band energies (14 atoms, 80 k-points, bands at 8 k-points): 36 s on 16 vCPUs (AMD EPYC).", "r²SCAN+SOC single point with band energies (14 atoms, 80 k-points, with a search for the band edges over many further k-points): 21 s on 16 vCPUs (AMD EPYC).", "Together these used 15 vCPU-minutes.", "Of these, the runs added for a study of the band edges with spin–orbit coupling (methods run: r²SCAN+SOC) used 5.6 vCPU-minutes.", "A calculation may also rest on runs that weren't added for it."]}}